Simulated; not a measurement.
{"formula": "Ag2B2SeS3", "space_group": "C2", "property": "point defect", "of": {"defect": "Sr on Ag's site"}, "method": {"name": "r²SCAN supercell at one k-point, searched from several starting structures in PBEsol, corrected for its size, and set against HSE06's band edges", "program": "VASP 6.6.1, with our DFT code for the band edges and the permittivity, and pydefect 0.10.1 for the correction"}, "notes": ["Charges from +1 to −1 were calculated, in a supercell of 48 atoms whose images lie 9.8 Å apart. There, at one mean-value k-point, away from Γ, VASP relaxed twelve defect structures with PBEsol, and then, with r²SCAN, the best at each charge that the defect held. A relaxation stops, often at its first step in the second functional, once it is predicted to gain under 4 meV more in the first or 8 meV in the second, and that gain is counted. One that runs out of steps may have up to 50 meV left. The size correction (after Kumagai and Oba) uses a static permittivity of 9.3 to 10.5 by axis.", "Only the nearest neighbours are listed, so longer bonds may be left out.", "The remaining notes are on the crystal's structure and ground state.", "r²SCAN puts Cu's and Ag's filled d levels too high, so such a compound's gap is typically 0.6 to 1.1 eV too narrow, and can close."], "caution": "Some of these results are doubtful; see the notes after them.", "structure": {"cell": {"a": 10.075, "b": 5.472, "c": 5.699, "beta": 121.21}, "sites": [["Ag", "4c", 0.1391, 0, 0.8991], ["B", "4c", 0.1289, 0.463, 0.3893], ["Se", "2a", 0, 0.6348, 0], ["S", "2b", 0, 0.296, 0.5], ["S", "4c", 0.2593, 0.2235, 0.3529]], "relaxed_in": "r²SCAN", "starting_structure": "a guess, made by putting other elements into a known structure and scaling its cell"}, "values": {"stable_charges": null, "transition_levels": null, "formation_energy_with_fermi_level_at_valence_band_top_eV": null, "formation_energy_with_fermi_level_in_mid_gap_eV": null}, "ground_state": {"method": "r²SCAN", "program": "our DFT code", "energy_above_hull_meV_per_atom": 83, "magnetic_order": "none"}, "notes_on_the_results": {"notes": ["The band edges are HSE06's, by our DFT code, 2.7 eV apart. Aligned by the mean electrostatic potential, HSE06's valence-band top lies 0.46 eV below r²SCAN's, and its conduction-band bottom 0.12 eV above r²SCAN's, whose gap is 2.17 eV with the supercell's settings. Unless it is said below, a deep level stays put while those edges move, so its depth changes by that edge's shift.", "The defect's levels aren't settled, since at a charge of 0 the whole cell rearranged. Started from the same rearrangement, the perfect supercell gains nothing that matters in PBEsol, so the rearrangement is the defect's own, and reaches too far for this cell.", "The study goes on without counting those runs of the defect, so none of the numbers below is settled. As the Fermi level rises through the gap, the defect's charge goes from +1 to 0, then −1. (+1/0) lies 2.19 eV above the valence-band top and 0.55 eV below the conduction-band bottom. (0/−1) lies 2.40 eV above the valence-band top and 0.34 eV below the conduction-band bottom. A missing state could only deepen the donor level.", "At a charge of +1, it has 3 S at 2.78 to 2.86 Å, 2 Se at 2.87 to 3.24 Å and 1 B at 3.31 Å, where Ag had 3 S at 2.53 to 2.63 Å, 1 Se at 2.67 Å and 1 B at 3.44 Å. At a charge of 0, with one unpaired electron and 56% of the atoms' spin on one B, it has 4 S at 2.77 to 3.33 Å, 2 B at 2.83 to 3.32 Å and 2 Se at 2.85 to 3.28 Å, where Ag had 3 S at 2.53 to 2.63 Å, 2 Se at 2.67 to 3.45 Å and 1 B at 3.44 Å. At a charge of −1, it has 2 B at 2.67 to 3.30 Å, 4 S at 2.76 to 3.23 Å, 1 Se at 2.87 Å and 3 Ag at 3.34 to 3.56 Å, where Ag had 3 S at 2.53 to 2.63 Å, 1 Se at 2.67 Å, 3 Ag at 3.34 to 3.54 Å and 1 B at 3.44 Å, and lies 0.3 Å off the site, and one B atom has moved 1.0 Å towards the defect's site.", "Formation energy, not settled: 1.82 eV with the Fermi level in mid-gap (0.45 eV at the valence-band top and 2.30 eV at the conduction-band bottom), under the conditions of growth that favour the defect most, with chemical potentials, counted from the elements at 0 K, of −4.63 eV for Sr and −0.14 eV for Ag, in equilibrium with solid Ag₂Se from the Materials Project, solid B₂S₃ from our own calculations, solid BS from our own calculations, solid SrSe from the Materials Project and solid SrB₂S₄ from the Materials Project. These energies put the crystal 83 meV per atom above its competing phases of other formulas, so it is taken as level with them, which narrows the chemical potentials' range or fixes them.", "At a charge of 0 the defect can capture a hole from the valence-band top, which frees 2.19 eV. Its luminescence isn't settled, since its levels aren't, so these numbers are only for information. The atoms then move, by 7.3 amu^½ Å in mass-weighted distance, and give 0.99 eV to phonons, so the emission peaks at 1.20 eV. Of that relaxation, 0.10 eV is the correction for the cell's size, mostly for the ions' polarisation beyond it. The motion and its forces are only those within the cell. By the forces that set off that motion, the phonons' mean energy is 33 meV, and so the Huang–Rhys factor is 30. That makes the band 0.43 eV wide at half its height in the cold, and 0.57 eV at 300 K. The two states' parabolas cross 0.36 eV up, which is the classical barrier to capture without light. Any error in HSE06's gap passes into these energies.", "At a charge of 0 and −1 at least one starting structure didn't settle, or rearranged the whole cell, and is left out.", "These further numbers aren't settled. Another state at a charge of 0 isn't counted, since the whole cell rearranged. If it is counted, then by r²SCAN's own states, at +1, 0 and −1, (+1/0) lies 0.81 eV below the conduction-band bottom, and (0/−1) lies 0.08 eV below the conduction-band bottom."], "on_the_method": {"known_error": "Twenty donors' levels were 0.15 eV from measured ones on average, but the seven deeper than 0.1 eV were 0.4 off and the worst 1.4; formation energies were 0.5 eV off for Schottky and Frenkel pairs, nearly all in halides, and a like calculation of neutral oxygen vacancies was 0.8 eV off."}}, "run_times": {"this_property": ["Our DFT code, r²SCAN single point (8 atoms, 72 k-points): 8 s on 4 vCPUs (Intel Xeon).", "Our DFT code, HSE06 single point with band energies (8 atoms, 75 k-points, bands at 6 k-points): 50 s on 16 vCPUs (Intel Xeon).", "Our DFT code, r²SCAN single point with band energies (8 atoms, 135 k-points, bands at 4 k-points): 12 s on 4 vCPUs (Intel Xeon).", "Our DFT code, r²SCAN DFPT Γ-point phonons, permittivity and Born charges with their ground state (8 atoms, 120 k-points, further k-points of its own for the field's response): 37 s on 16 vCPUs (AMD EPYC).", "pydefect, finite-size charge corrections, 19 runs: 2 to 3 s each on 4 vCPUs, summing to 45 s.", "Its runs, timed or not, include those on the perfect crystal, and any on an element, but not those behind its hull of competing phases."]}}